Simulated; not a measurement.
{"formula": "Rb4PtO4", "space_group": "I4/m", "property": "magnetic ground state among collinear orders", "method": {"name": "r²SCAN", "program": "dft", "known_error": "On oxides and halides that come out as metals without a U in our tests, it told rightly whether a magnet has a net moment or is an antiferromagnet in 25 of 44, and gave moments to 32 of 38 that have no magnetic order. Its competing phases and elements may have used any of our builds. Put on one zero, their energies agreed within 0.13 meV per atom in nine of ten, but about one magnetic run in fifty ended in another state."}, "notes": ["The moments are spins alone, and a site's is that within a sphere whose radius is about 0.4 of its atom's shortest bond.", "The values with spin–orbit coupling rest on a further run, with no atom moved and the spins started along c. All the others leave it out.", "Without a U, r²SCAN can turn an insulating oxide or halide with moments into a metal.", "The magnetic orders were compared without spin–orbit coupling, which is strong on Pt, and can change which is lowest.", "r²SCAN can give a metal moments that are too large, or that the real one lacks, and can choose the wrong order."], "caution": "Some of these results are doubtful; see the notes after them.", "structure": {"cell": {"a": 8.158, "c": 5.597}, "sites": [["Rb", "8h", 0.2066, 0.4079, 0], ["Pt", "2a", 0, 0, 0], ["O", "8h", 0.0724, 0.7726, 0]], "relaxed_in": "r²SCAN", "starting_structure": "a calculated one from the Alexandria database"}, "values": {"magnetic_order": "ferromagnetic", "kind_of_order_is_decided_in_this_method": false, "net_moment_μB_per_formula_unit": 2.0, "magnetisation_T": 0.13, "site_moments_μB": {"Pt": 0.65, "O": 0.26}, "spin_polarisation_at_fermi_level_percent": -100, "whole_band_gap_of_the_insulating_spin_eV": 3.02, "with_spin_orbit": {"sizes_of_spin_moments_μB": {"Pt": 0.58, "O": 0.22}, "net_spin_moment_μB_per_formula_unit": 1.76}, "without_it_on_the_same_k_points": {"sizes_of_spin_moments_μB": {"Pt": 0.65, "O": 0.26}, "net_spin_moment_μB_per_formula_unit": 2.0}, "list_of_orders": [{"order": "parallel spins", "energy_meV_per_magnetic_atom": 0}, {"order": "spins opposed in none of the Pt–Pt pairs at 5.60 Å and half at 6.41 Å", "energy_meV_per_magnetic_atom": 1.7}, {"order": "spins opposed in none of the Pt–Pt pairs at 5.60 Å and all at 6.41 Å", "energy_meV_per_magnetic_atom": 2.4}, {"order": "spins opposed in half of the Pt–Pt pairs at 5.60 Å and 1/4 at 6.41 Å", "energy_meV_per_magnetic_atom": 16.1}, {"order": "spins opposed in all of the Pt–Pt pairs at 5.60 Å and half at 6.41 Å", "energy_meV_per_magnetic_atom": 55}]}, "ground_state": {"method": "r²SCAN", "program": "dft", "energy_above_hull_meV_per_atom": 9}, "notes_on_the_results": {"notes": ["By their coarse meshes of k-points, the list's energies can be several meV off.", "The polarisation is averaged over about 0.1 eV, and is negative since it favours the minority spin.", "The crystal lies 9 meV per atom above another structure of this formula, one built by analogy with a form of Cs₄IrO₄, in space group C2/m.", "The magnetic order is undecided, since the lowest states are too close to rank with confidence. One of them has opposed spins and no net moment, and the values are for another.", "This is the lowest state found from eight collinear starts. The list's distances and energies, per Pt, are from rougher runs with fewer k-points, on the structure relaxed from parallel spins. With the full k-points, and relaxed only where that promised a gain, the best other state lies 1.3 meV per Pt higher. The list leaves out the state without moments, which lies at +352.", "The Pt ions lie on a symmetry axis and, by a rough count from the net moment, may have their d level partly filled. Uniform strains that split it led to no clearly lower state, but no run started from a Jahn–Teller distortion that alternates from ion to ion. So r²SCAN could have missed a gap that needs such a distortion, or an order of the orbitals or charges.", "It is a half-metal, with its gap in the majority spin."]}}